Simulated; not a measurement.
{"formula": "K4LiReO6", "space_group": "C2/m", "property": "relaxed structure and formation energy", "method": {"name": "r²SCAN", "program": "dft", "known_error": "On oxides and halides in our tests, it missed measured formation enthalpies by 0.07 eV per atom and volumes by 1% on average. Its competing phases and elements may have used any of our builds. Put on one zero, their energies agreed within 0.13 meV per atom in nine of ten, but about one magnetic run in fifty ended in another state."}, "notes": ["A learned potential took the relaxation's first steps, and DFT finished it. No distortion of lower symmetry was looked for, except any that an order of spins or orbitals brings, so the crystal may be unstable against one.", "The values with spin–orbit coupling rest on a further run, with no atom moved. All the others leave it out.", "The hull is built from a list of measured and predicted phases of these elements, in the same method. Most of those were relaxed by a learned potential and then loosely by DFT, which in a few left the potential's cell as it was.", "In our tests the cohesive energies of 22 transition metals missed by 0.4 eV per atom on average, and a compound carries its elements' errors in proportion.", "A label such as K1 counts that element's sites, in the structure's order.", "The formation energy is relative to bcc K, bcc Li, hcp Re and O₂ molecules.", "Our list of phases has no other structure of this formula, so none was compared.", "The gap in r²SCAN is typically 20 to 30% too narrow, by our tests."], "values": {"formation_energy_eV_per_atom": -1.863, "energy_above_hull_meV_per_atom": 54, "cohesive_energy_eV_per_atom": 4.33, "band_gap_eV": 2.57, "gap_is_direct": false, "least_direct_gap_eV": 2.61, "density_g_per_cm3": 4.1, "volume_Å3_per_atom": 15.04, "magnetic_order": "none", "formation_energy_with_spin_orbit_eV_per_atom": -1.857, "band_gap_with_spin_orbit_eV": 2.52, "least_direct_gap_with_spin_orbit_eV": 2.54, "dimensions_of_bonding": 3, "is_polar": false, "nearest_neighbours_Å": {"Re–O": 1.86, "Li–O": 2.15, "K–O": 2.55}, "neighbours": {"K1": "6 O (2 at 2.57 and 4 at 2.76 Å)", "K2": "6 O (2 at 2.55, 2 at 2.67 and 2 at 2.78 Å)", "Li": "4 O at 2.15 Å [LiO₄ square, angles 76 to 104°]", "Re": "6 O (2 at 1.86 and 4 at 1.91 Å) [ReO₆ octahedron]", "O1": "1 Re at 1.86 Å and 4 K (2 at 2.55 and 2 at 2.57 Å)", "O2": "1 Re at 1.91 Å, 1 Li at 2.15 Å and 4 K (1 at 2.67, 2 at 2.76 and 1 at 2.78 Å)"}, "shortest_distances_of_other_pairs_Å": {"Li–Re": 3.08, "K–K": 3.08, "K–Li": 3.49, "K–Re": 3.6}, "lowest_mixture_of_other_formulas": [{"formula": "K5ReO6", "space_group": "C2/m", "share_of_atoms": 0.5, "formation_energy_eV_per_atom": -1.845, "structure_is_by_analogy": true}, {"formula": "K3ReO5", "space_group": "P3_121", "share_of_atoms": 0.375, "formation_energy_eV_per_atom": -1.99, "structure_is_by_analogy": true}, {"formula": "Li2O", "space_group": "Fm-3m", "share_of_atoms": 0.125, "formation_energy_eV_per_atom": -1.982, "structure_is_from": "the Materials Project"}], "energy_above_that_mixture_meV_per_atom": 54}, "structure": {"cell": {"a": 6.301, "b": 10.809, "c": 6.169, "beta": 120.77}, "sites": [["K", "4g", 0, 0.3231, 0], ["K", "4h", 0, 0.1672, 0.5], ["Li", "2a", 0, 0, 0], ["Re", "2d", 0, 0.5, 0.5], ["O", "4i", 0.3334, 0, 0.6762], ["O", "8j", 0.2234, 0.3779, 0.7259]], "relaxed_in": "r²SCAN", "before_relaxation": {"source": "a calculated one from the Open Quantum Materials Database", "space_group": "C2/m", "cell": {"a": 6.212, "b": 10.839, "c": 6.087, "beta": 119.47}, "sites": [["K", "4g", 0, 0.3226, 0], ["K", "4h", 0, 0.168, 0.5], ["Li", "2a", 0, 0, 0], ["Re", "2d", 0, 0.5, 0.5], ["O", "4i", 0.3274, 0, 0.6821], ["O", "8j", 0.2255, 0.3774, 0.7278]]}}, "notes_on_the_results": {"notes": ["Through its 4 O, Li shares edges with 2 Re. Through its 6 O, Re shares edges with 2 Li. That count leaves out K.", "No moments survive from a start with parallel spins.", "The band gap is indirect, from the zone-boundary point k = (0.5, 0.5, −0.5) to the zone-boundary point k = (0, 1, 0). The least direct gap lies at the zone-boundary point k = (0.5, 0.5, −0.5). Here k is in the reciprocal axes of the conventional cell."]}, "run_times": {"relaxation_and_ground_state": ["The learned potential PET-MAD, first guess at the structure, which DFT may not use (12 atoms): 17 s on 4 vCPUs (AMD EPYC).", "r²SCAN single point, 3 runs (12 atoms): from 7 s (32 k-points) to 25 s (6×6×6 k-mesh) on 4 vCPUs (Intel Xeon), summing to 45 s.", "r²SCAN relaxation (12 atoms, 45 k-points, 6 steps): 11 s on 4 vCPUs (Intel Xeon).", "r²SCAN single point with band energies (12 atoms, 45 k-points, bands at 104 k-points): 22 s on 16 vCPUs (Intel Xeon).", "r²SCAN single point with band energies (12 atoms, 45 k-points, bands at 28 k-points): 8 s on 4 vCPUs (Intel Xeon).", "r²SCAN+SOC single point with band energies (12 atoms, 32 k-points, bands at 10 k-points): 7 s on 16 vCPUs (Intel Xeon).", "Together these used 13 vCPU-minutes."]}}